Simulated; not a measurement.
{"material": "amorphous SiO₂/largely crystalline HfO₂ with an oxide layer of Ra, at 3.6×10¹⁴ cations/cm²", "family": "thinner and thicker dipole layers between amorphous silica and largely crystalline hafnia", "design": {"dopant": "Ra", "codopant": null, "share": 50, "cations": 4}, "added_cations_1e14_per_cm2": {"Ra": 3.63}, "method": "Learned potentials made this structure. NEP89 quenched the two films, and PET-MAD relaxed them, and then, with every mass set to 25 u, melted the middle of the stack at 5000 K, held it at 3200 K for 4.5 ps, cooled it to 1400 K in 9 ps and then to 100 K, and relaxed it. r²SCAN at 500 eV (PAW, Γ point, dipole correction) then relaxed it for up to 12 steps, towards 0.12 eV/Å. Atoms tagged 0 stayed where the potentials put them, and those tagged 2 moved as one body. The undoped stacks' and crystalline oxides' values were calculated beforehand in the DFT code, with the same PAW files. A threshold shift is the vacuum step of a blank, which is the same stack with a layer of HfO₂, less this stack's. The blank's layer has as many cations as this one. What HSE06 adds to the blank is taken from a blank with eight. No cell was tested for whether bonds still join the silica to the hafnia.", "check_against_measurements": "At this dose the method failed its check. With La, Al and Y, mean shifts from the blank were 0.165 V off, where predicting no shift gives 0.166, though the three came out in the measured order. From the stack with no layer, which wasn't the check's zero, they were 0.05 V off. The measured values were interpolated or scaled from other doses, and the other elements and quantities are unchecked at this one. No measured shift was compared for Ra.", "limits": "There is no silicon channel, gate metal or fixed charge, and the layer was put at the interface by hand. The potentials have no explicit long-range electrostatics. PET-MAD's energies favour large dipoles more than r²SCAN's do, so it probably exaggerates differences between layers. The slab's free faces can set its gap. The melt's height is fixed by an assumed volume for each oxide, which the added thickness mostly repeats.", "note": "This is one small glass. Its step scatters from glass to glass by 0.6 to 1.2 V, depending on the layer, so only the mean of many is a prediction. A state's shares are as the DFT code divides it among the atoms, and another division would give other shares.", "zero_of_the_shifts": "The blank only adds HfO₂ to HfO₂, which should shift nothing, yet its vacuum step lies 0.21 ± 0.05 V from that of the stack with no layer, for an unknown cause. So the zero of these shifts is unsure by about that much, and those from the blank were mostly more negative than the measured ones.", "threshold_shift_of_all_cells_V": {"mean": -0.875, "standard_error": 0.082, "cells": 128, "mean_from_the_stack_with_no_layer": -0.662}, "r2SCAN": {"vacuum_step_hafnia_less_silica_eV": -0.183, "slab_gap_eV": 3.427, "highest_filled_state_shares": {"O": 0.94, "Si": 0.0, "Hf": 0.03, "Ra": 0.03}, "lowest_empty_state_shares": {"O": 0.67, "Si": 0.12, "Hf": 0.05, "Ra": 0.16}, "threshold_shift_V": -1.635, "largest_force_left_eV_per_angstrom": 0.086, "dopants": {"Ra": {"effective_coordination_number": 5.46, "oxygen_bond_angstrom": 2.762, "share_of_its_oxygens_on_Si": 0.22, "share_of_its_oxygens_on_Hf": 0.78}}, "Si_O_Si_bridges": 47, "oxygens_on_one_Si": 2, "O_O_bonds": 0}, "structure_from_the_learned_potentials": {"cell_angstrom": [10.5, 10.5, 29.0], "elements": "O O O Si O O Si Si O O O O O O Si O O Si Si O O O Si O O Si Si Si Si O O O Si Si O O O O O O O O O Si O Si O O O O O O Si Si Si O Si O Si O Si O O Si O Si Si O O O O O O O Hf Hf O O O Hf O O O Hf O Hf Hf O O O O Hf O Hf O O Hf O Hf O Hf O O Hf O Hf O O O O O O Hf O O O O Hf Hf Hf O O O O O Hf O Hf O O O Hf Hf Hf O O Hf O Hf O O O O O O Ra O O O Ra Ra Ra", "tags": "01010100010011000111100111110000001010000111001100110011100000001111001121211112211112222111111121111222212212222111221122211112121121122122112111111111", "positions_angstrom": [[1.491, 1.993, 9.083], [2.125, 4.278, 10.471], [9.067, 2.102, 5.578], [4.764, 9.124, 11.77], [9.126, 8.83, 7.735], [2.487, 6.098, 12.428], [10.117, 4.784, 8.459], [3.852, 3.66, 6.746], [1.049, 8.034, 7.802], [5.073, 8.081, 10.582], [8.272, 7.332, 5.735], [5.706, 0.946, 8.304], [7.449, 2.145, 10.016], [0.332, 10.104, 9.382], [5.2, 6.271, 7.361], [8.322, 10.027, 5.54], [3.523, 3.583, 8.306], [0.767, 0.966, 10.116], [2.055, 4.548, 12.074], [0.444, 4.457, 12.472], [8.751, 8.906, 12.062], [2.605, 4.09, 5.834], [10.39, 8.672, 8.738], [1.777, 0.719, 11.378], [9.206, 6.306, 12.048], [8.484, 2.121, 11.255], [7.548, 9.943, 11.703], [9.629, 4.778, 11.601], [1.323, 4.971, 6.209], [8.034, 4.657, 5.931], [4.728, 7.453, 6.355], [4.507, 6.543, 8.808], [7.152, 0.854, 9.056], [3.943, 8.838, 6.651], [2.525, 7.749, 10.34], [4.949, 4.838, 6.657], [9.943, 4.746, 10.039], [9.481, 3.463, 7.755], [6.614, 1.457, 5.859], [8.233, 0.871, 7.836], [0.058, 4.29, 5.469], [7.329, 10.087, 10.094], [3.722, 1.065, 13.169], [3.9, 7.868, 9.453], [1.112, 4.947, 7.837], [1.286, 8.006, 6.189], [9.965, 1.683, 10.79], [3.713, 2.289, 10.581], [4.82, 10.1, 6.224], [6.773, 6.34, 7.622], [8.552, 3.598, 11.947], [9.99, 7.733, 9.995], [9.26, 3.594, 6.138], [5.319, 1.043, 6.714], [2.709, 3.045, 9.566], [3.526, 8.487, 12.69], [3.411, 1.083, 11.629], [9.29, 6.03, 7.82], [9.034, 8.709, 6.11], [0.013, 8.662, 5.461], [8.076, 6.075, 6.738], [2.578, 8.879, 5.801], [1.52, 6.485, 5.712], [8.101, 0.973, 6.214], [6.202, 9.444, 12.499], [2.32, 7.626, 11.943], [9.808, 7.77, 11.582], [0.765, 8.051, 12.301], [3.565, 8.89, 8.23], [4.25, 2.17, 6.318], [4.247, 10.376, 10.924], [7.969, 0.929, 12.283], [6.919, 5.351, 22.832], [2.394, 3.831, 19.585], [4.207, 5.588, 22.932], [4.612, 9.13, 19.278], [2.28, 10.227, 15.964], [0.419, 10.23, 19.633], [5.255, 7.273, 18.773], [4.324, 1.686, 22.972], [8.231, 0.237, 22.974], [2.074, 7.23, 15.965], [0.25, 5.344, 17.884], [9.416, 8.776, 19.108], [7.979, 5.272, 17.132], [6.988, 7.279, 22.146], [1.425, 3.544, 21.363], [5.285, 7.301, 23.365], [0.005, 3.468, 22.952], [5.476, 5.065, 17.426], [5.813, 0.229, 19.55], [9.572, 1.477, 19.015], [3.03, 0.561, 19.044], [4.632, 1.544, 18.179], [8.306, 1.338, 20.609], [7.822, 7.866, 15.97], [9.581, 9.059, 22.768], [2.624, 6.536, 19.925], [4.11, 5.173, 19.126], [0.092, 7.17, 19.744], [6.928, 3.687, 17.91], [8.047, 8.037, 23.539], [8.334, 6.161, 21.001], [9.197, 5.088, 22.526], [5.714, 1.935, 21.539], [1.622, 3.597, 17.539], [2.738, 2.095, 21.89], [4.917, 5.375, 21.118], [0.313, 8.585, 17.582], [2.353, 5.001, 22.369], [3.002, 10.477, 23.132], [8.506, 8.992, 21.057], [6.409, 3.857, 21.384], [1.297, 3.96, 15.656], [3.301, 9.331, 20.846], [5.178, 3.275, 19.238], [10.28, 6.748, 23.012], [4.196, 8.915, 22.602], [6.61, 6.873, 17.183], [1.57, 10.326, 17.86], [4.654, 3.636, 23.447], [5.515, 10.496, 23.092], [8.042, 3.275, 22.43], [3.343, 2.618, 17.067], [5.089, 7.461, 15.814], [1.56, 6.93, 18.207], [2.849, 5.388, 17.585], [9.408, 1.78, 22.309], [8.143, 7.297, 18.63], [0.229, 0.331, 22.919], [2.887, 8.586, 18.102], [9.116, 5.523, 19.18], [6.851, 0.095, 21.466], [3.487, 8.594, 16.151], [2.833, 3.61, 13.046], [2.9, 7.329, 22.828], [1.71, 0.199, 21.398], [7.382, 4.393, 19.752], [1.317, 6.806, 21.62], [5.822, 8.75, 21.199], [0.322, 1.902, 20.754], [10.419, 4.885, 20.833], [0.859, 8.775, 21.735], [4.867, 9.977, 17.253], [0.706, 1.685, 17.681], [1.496, 1.671, 14.313], [6.288, 2.034, 17.028], [8.693, 10.435, 18.114], [8.967, 3.197, 18.315], [3.83, 5.0, 15.12], [7.132, 10.283, 15.786], [9.949, 6.326, 15.376]]}, "structure_after_r2SCAN": {"cell_angstrom": [10.5, 10.5, 29.0], "elements": "O O O Si O O Si Si O O O O O O Si O O Si Si O O O Si O O Si Si Si Si O O O Si Si O O O O O O O O O Si O Si O O O O O O Si Si Si O Si O Si O Si O O Si O Si Si O O O O O O O Hf Hf O O O Hf O O O Hf O Hf Hf O O O O Hf O Hf O O Hf O Hf O Hf O O Hf O Hf O O O O O O Hf O O O O Hf Hf Hf O O O O O Hf O Hf O O O Hf Hf Hf O O Hf O Hf O O O O O O Ra O O O Ra Ra Ra", "tags": "01010100010011000111100111110000001010000111001100110011100000001111001121211112211112222111111121111222212212222111221122211112121121122122112111111111", "positions_angstrom": [[1.491, 1.993, 9.083], [2.125, 4.284, 10.45], [9.067, 2.102, 5.578], [4.719, 9.159, 11.759], [9.126, 8.83, 7.735], [2.483, 6.077, 12.404], [10.117, 4.784, 8.459], [3.852, 3.66, 6.746], [1.049, 8.034, 7.802], [5.057, 8.099, 10.578], [8.272, 7.332, 5.735], [5.706, 0.946, 8.304], [7.415, 2.158, 9.998], [0.333, 10.104, 9.371], [5.2, 6.271, 7.361], [8.322, 10.027, 5.54], [3.523, 3.583, 8.306], [0.746, 0.978, 10.114], [2.057, 4.521, 12.066], [0.443, 4.427, 12.446], [8.732, 8.903, 12.029], [2.605, 4.09, 5.834], [10.39, 8.672, 8.738], [1.736, 0.756, 11.387], [9.194, 6.294, 12.034], [8.456, 2.129, 11.237], [7.53, 9.946, 11.69], [9.626, 4.77, 11.6], [1.323, 4.971, 6.209], [8.034, 4.657, 5.931], [4.728, 7.453, 6.355], [4.507, 6.543, 8.808], [7.152, 0.854, 9.056], [3.943, 8.838, 6.651], [2.506, 7.719, 10.317], [4.949, 4.838, 6.657], [9.932, 4.743, 10.029], [9.481, 3.463, 7.755], [6.614, 1.457, 5.859], [8.233, 0.871, 7.836], [0.058, 4.29, 5.469], [7.328, 10.084, 10.074], [3.765, 0.936, 13.124], [3.89, 7.867, 9.462], [1.112, 4.947, 7.837], [1.286, 8.006, 6.189], [9.921, 1.694, 10.724], [3.711, 2.28, 10.574], [4.82, 10.1, 6.224], [6.773, 6.34, 7.622], [8.527, 3.605, 11.93], [9.976, 7.727, 9.979], [9.26, 3.594, 6.138], [5.319, 1.043, 6.714], [2.707, 3.041, 9.572], [3.492, 8.479, 12.657], [3.384, 1.066, 11.61], [9.29, 6.03, 7.82], [9.034, 8.709, 6.11], [0.013, 8.662, 5.461], [8.076, 6.075, 6.738], [2.578, 8.879, 5.801], [1.52, 6.485, 5.712], [8.101, 0.973, 6.214], [6.169, 9.475, 12.466], [2.301, 7.6, 11.927], [9.788, 7.758, 11.572], [0.746, 8.03, 12.274], [3.565, 8.89, 8.23], [4.25, 2.17, 6.318], [4.166, 10.351, 10.842], [7.955, 0.934, 12.261], [6.794, 5.363, 22.796], [2.262, 3.831, 19.553], [4.082, 5.6, 22.896], [4.48, 9.156, 19.259], [2.139, 10.192, 15.945], [0.28, 10.242, 19.601], [5.138, 7.309, 18.722], [4.198, 1.697, 22.936], [8.105, 0.248, 22.938], [1.992, 7.228, 15.965], [0.128, 5.348, 17.879], [9.285, 8.776, 19.065], [7.86, 5.264, 17.077], [6.863, 7.29, 22.11], [1.299, 3.556, 21.327], [5.16, 7.313, 23.329], [-0.121, 3.48, 22.915], [5.361, 5.082, 17.393], [5.661, 0.261, 19.541], [9.438, 1.468, 18.98], [2.893, 0.569, 19.025], [4.489, 1.562, 18.134], [8.179, 1.348, 20.578], [7.716, 7.852, 15.916], [9.456, 9.07, 22.731], [2.504, 6.546, 19.891], [3.997, 5.188, 19.078], [-0.032, 7.184, 19.714], [6.802, 3.69, 17.876], [7.922, 8.048, 23.503], [8.209, 6.173, 20.965], [9.072, 5.1, 22.49], [5.589, 1.946, 21.503], [1.464, 3.61, 17.509], [2.612, 2.106, 21.854], [4.792, 5.387, 21.081], [0.191, 8.588, 17.554], [2.227, 5.012, 22.333], [2.876, 10.489, 23.095], [8.381, 9.003, 21.021], [6.284, 3.868, 21.348], [1.107, 3.996, 15.645], [3.166, 9.34, 20.821], [5.045, 3.286, 19.197], [10.155, 6.76, 22.976], [4.071, 8.926, 22.565], [6.513, 6.878, 17.13], [1.436, 10.326, 17.837], [4.529, 3.647, 23.41], [5.39, 10.507, 23.056], [7.917, 3.287, 22.394], [3.184, 2.601, 17.0], [4.986, 7.488, 15.768], [1.444, 6.933, 18.174], [2.718, 5.372, 17.568], [9.283, 1.792, 22.273], [8.018, 7.3, 18.594], [0.104, 0.342, 22.883], [2.759, 8.598, 18.096], [8.989, 5.528, 19.147], [6.726, 0.107, 21.43], [3.386, 8.605, 16.16], [2.86, 3.569, 12.995], [2.775, 7.34, 22.791], [1.585, 0.21, 21.362], [7.255, 4.398, 19.717], [1.191, 6.817, 21.584], [5.696, 8.761, 21.162], [0.193, 1.919, 20.713], [10.294, 4.898, 20.798], [0.733, 8.786, 21.699], [4.719, 10.007, 17.244], [0.563, 1.679, 17.629], [1.553, 1.708, 14.4], [6.149, 2.042, 16.995], [8.561, 10.432, 18.081], [8.838, 3.196, 18.293], [3.724, 5.044, 15.148], [6.97, 10.294, 15.756], [9.863, 6.283, 15.389]]}, "run_times": ["melt and quench of 2 cells with the learned potential PET-MAD, 64 runs (152 atoms): 1,861 to 4,522 s each on 4 vCPUs (AMD EPYC, Intel Xeon).", "r²SCAN relaxation, 128 runs (152 atoms): 225 to 1,373 s each on 16 vCPUs (AMD EPYC, Intel Xeon).", "HSE06 single point, 4 runs (152 atoms): 377 to 443 s each on 16 vCPUs (AMD EPYC)."]}